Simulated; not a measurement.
{"formula": "Cu6Zn3As4S12", "space_group": "R3", "property": "dielectric response", "method": {"name": "r²SCAN perturbation theory, at 0 K", "program": "dft", "known_error": "In our tests against measurements, in r²SCAN, electronic permittivities over 5, in transition metals' compounds, were typically 16% too high (12 crystals), and static ones under 20 in those compounds were 13% off (10, mostly measured at room temperature)."}, "notes": ["In our tests on crystals that have gaps under 1.5 eV and no Pb or Bi, the electronic permittivity was up to 40% off.", "Our six compounds of Cu had electronic permittivities 15 to 38% too high.", "The indices and the reflectance, at normal incidence, hold well below the gap and above the vibrations, and the polarisability is by Clausius and Mossotti's relation. A single permittivity is a mean over directions, and the single index and the reflectance follow from the mean electronic permittivity. The principal indices are listed lowest first, and the birefringence is their spread.", "Tensors have x along a and y in the plane of a and b, and a Born tensor is that of the atom at its site's listed position, with a row for each direction of the field. An element's sites are numbered in the structure's order.", "The listed frequencies are harmonic, at Γ and transverse, with each degenerate set given once. Stability away from Γ wasn't calculated.", "The static permittivity is for a cell that keeps its shape, so it leaves out any part from a piezoelectric strain.", "The remaining notes are on the crystal's structure and ground state.", "r²SCAN puts Cu's and Ag's filled d levels too high, so such a compound's gap is typically 0.6 to 1.1 eV too narrow, and can close."], "caution": "Some of these results are doubtful; see the notes after them.", "values": {"static_permittivity": 12.2, "electronic_permittivity": 9.63, "ionic_permittivity": 2.58, "refractive_index": 3.1, "principal_refractive_indices": [3.09, 3.09, 3.13], "birefringence": 0.04, "reflectance_below_the_gap": 0.263, "electronic_polarisability_Å3_per_formula_unit": 84.3, "static_permittivity_tensor": [[12.3, 0, 0], [0, 12.3, 0], [0, 0, 12.1]], "electronic_permittivity_tensor": [[9.55, 0, 0], [0, 9.55, 0], [0, 0, 9.8]], "born_charges_e": [{"site": "Cu1", "mean": 0.6, "tensor": [[0.56, 0.04, -0.02], [-0.2, 0.58, -0.08], [0, -0.05, 0.65]]}, {"site": "Cu2", "mean": 0.6, "tensor": [[0.67, 0, -0.11], [0.13, 0.71, -0.27], [-0.04, 0.24, 0.4]]}, {"site": "Zn", "mean": 2.16, "tensor": [[1.97, 0.12, -0.07], [-0.12, 2.45, -0.23], [-0.04, 0.22, 2.04]]}, {"site": "As1", "mean": 1.78, "tensor": [[2.31, -0.09, 0], [0.09, 2.31, 0], [0, 0, 0.72]]}, {"site": "As2", "mean": 2.14, "tensor": [[1.85, -0.75, 0.26], [-0.72, 1.79, 0.72], [0.41, 0.64, 2.77]]}, {"site": "S1", "mean": -1.55, "tensor": [[-1.55, -0.84, 0.36], [-0.71, -2.06, 0.2], [0.73, 0.52, -1.05]]}, {"site": "S2", "mean": -1.47, "tensor": [[-1.66, 0.8, 0.05], [0.89, -1.76, -0.39], [-0.23, -0.09, -0.97]]}, {"site": "S3", "mean": -1.91, "tensor": [[-2.34, -0.72, 0.17], [-0.67, -1.38, 0.56], [0.49, 0.43, -2.0]]}, {"site": "S4", "mean": -1.15, "tensor": [[-0.78, 0.19, 0.27], [0.18, -0.59, -0.2], [0.37, 0.13, -2.09]]}], "infrared_active_frequencies_cm-1": [67, 69, 76, 78, 80, 81, 85, 86, 89, 95, 95, 100, 102, 104, 125, 127, 144, 149, 153, 154, 155, 157, 159, 164, 247, 253, 261, 263, 269, 270, 276, 278, 283, 290, 291, 293, 294, 298, 307, 310, 315, 317, 330, 332, 336, 349, 368, 381], "permittivity_that_each_adds": [0.0, 0.03, 0.03, 0.01, 0.01, 0.0, 0.03, 0.01, 0.01, 0.01, 0.01, 0.04, 0.03, 0.0, 0.03, 0.01, 0.0, 0.0, 0.0, 0.01, 0.0, 0.02, 0.01, 0.08, 0.1, 0.87, 0.12, 0.03, 0.07, 0.21, 0.04, 0.07, 0.09, 0.0, 0.02, 0.04, 0.01, 0.0, 0.01, 0.07, 0.19, 0.04, 0.09, 0.04, 0.01, 0.04, 0.01, 0.02], "other_optical_frequencies_cm-1": [], "highest_polar_longitudinal_frequency_cm-1": 382}, "structure": {"cell": {"a": 13.43, "c": 9.141}, "sites": [["Cu", "9b", 0.037, 0.592, 0], ["Cu", "9b", 0.0526, 0.1674, 0.6776], ["Zn", "9b", 0.1067, 0.3584, 0.9963], ["As", "3a", 0, 0, 0.3121], ["As", "9b", 0.1629, 0.1168, 0.9969], ["S", "9b", 0.0311, 0.5977, 0.7501], ["S", "9b", 0.0453, 0.1694, 0.4274], ["S", "9b", 0.1052, 0.3551, 0.7393], ["S", "9b", 0.1921, 0.1317, 0.7541]], "relaxed_in": "r²SCAN", "starting_structure": "a calculated one from the Materials Cloud three-dimensional crystals database, as copied in the data set Massive Atomic Diversity"}, "ground_state": {"method": "r²SCAN", "program": "dft", "energy_above_hull_meV_per_atom": 32, "magnetic_order": "none"}, "notes_on_the_results": {"notes": ["The k-mesh may be coarse for the vibrations. It wasn't refined further, since a small error in their forces would change the static permittivity by under 4%.", "The least direct gap is only 1.01 eV in r²SCAN, whose gaps are usually too narrow, so the electronic permittivity and the figures that grow with it may be too large. In our tests r²SCAN's ε∞ was 7% above measurement in GaAs, but 29% in Cu₂O, whose band edge has d states.", "Of the 2.58 that the ions add to the mean permittivity, 0.87 comes from the vibration at 253 cm⁻¹ (kinetic energy 75% S) and 0.21 from that at 270 cm⁻¹ (85% S). The lowest vibration that adds 0.1 or more is at 247 cm⁻¹ (78% S and 19% Cu), and adds 0.10. The polar vibrations' mean frequency, weighted by what each adds and taken over inverse squares, is 216 cm⁻¹. That leaves out those under 85 cm⁻¹, which together add only 0.08.", "The lowest optical vibration's kinetic energy is 70% Cu and 17% S, and the highest one's 81% S and 18% As."]}, "run_times": {"this_property": ["r²SCAN DFPT Γ-point phonons, permittivity and Born charges with their ground state (25 atoms, 4×4×4 k-mesh, further k-points of its own for the field's response): 6.5 min on 16 vCPUs (AMD EPYC)."]}}